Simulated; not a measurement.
{"formula": "La3AsTe2", "space_group": "Immm", "property": "band gap", "method": {"name": "HSE06, without phonons or spin–orbit coupling, but for the values that name the coupling", "program": "dft", "known_error": "In our tests HSE06 closed several narrow gaps, of up to 0.3 eV, and an optical one of 0.75 eV. A zero can also be false where the real crystal has a lower symmetry."}, "notes": ["The calculation keeps the crystal's symmetry, so it could miss a gap that needs orbitals or charges to order, or atoms to pair."], "caution": "The crystal's structure or ground state is in some doubt; see the notes after the results.", "values": {"band_gap_eV": 0.0, "band_gap_with_spin_orbit_eV": 0.0}, "structure": {"cell": {"a": 4.447, "b": 6.362, "c": 13.688}, "sites": [["La", "2a", 0, 0, 0], ["La", "4i", 0, 0, 0.3503], ["As", "2d", 0.5, 0, 0.5], ["Te", "4j", 0.5, 0, 0.1721]], "relaxed_in": "r²SCAN+rVV10", "starting_structure": "a calculated one from the Alexandria database"}, "ground_state": {"method": "r²SCAN+rVV10", "program": "dft", "energy_above_hull_meV_per_atom": 14, "band_gap_eV": 0.0, "band_gap_with_spin_orbit_eV": 0.0, "magnetic_order": "none"}, "notes_on_the_results": {"notes": ["When HSE06 is made self-consistent with spin–orbit coupling, there is still no gap.", "The remaining notes are on the crystal's structure and ground state.", "The crystal lies 14 meV per atom above another structure of this formula, one from Alexandria in space group C2/m."]}, "run_times": {"this_property": ["HSE06 single point with band energies (6 atoms, 72 k-points, bands at 6 k-points): 21 s on 16 vCPUs (AMD EPYC).", "r²SCAN+SOC single point with band energies (6 atoms, 144 k-points, with a search for the band edges over many further k-points): 13 s on 16 vCPUs (AMD EPYC).", "HSE06+SOC single point with band energies (6 atoms, 72 k-points, bands at 3 k-points): 2.6 min on 16 vCPUs (AMD EPYC).", "r²SCAN single point, 2 runs (6 atoms): 6 s (48 k-points) and 13 s (480 k-points) on 4 vCPUs.", "r²SCAN single point with band energies (6 atoms, 240 k-points, bands at 220 k-points): 12 s on 16 vCPUs (AMD EPYC).", "Together these used 56 vCPU-minutes."]}}